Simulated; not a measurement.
{"property": "binding energies and charge levels of a defect pair", "host": "monoclinic HfO₂", "formula": "HfO2", "space_group": "P2_1/c", "defect": "Si on a site of Hf next to Si on a site of Hf", "symbol": "Si_Hf–Si_Hf", "method": "The defects' values and the gaps are calculated by DFT, and not measured. The main ones are the hybrid HSE06's, with PBE0's and r²SCAN's beside them where those were obtained. The program is the DFT code, a plane-wave PAW code, at 420 eV, with one mean-value k-point in each supercell. In every functional the cell is held at r²SCAN's lattice, and the host's sites and the distances between them are r²SCAN's. At each charge r²SCAN relaxed many starts in the small cell (sites, bonds made or broken, spins and random moves), and the best of those in the main cell. HSE06 then relaxed the best few at the charges that might be stable, with further starts where a carrier might settle on one atom. PBE0, whose gap is wider, relaxed HSE06's lowest states again. Charged cells have Kumagai and Oba's correction (Phys. Rev. B 89, 195205), by our own code, with the static permittivity. Band edges are the perfect crystal's in the same functional, a hybrid's from a coarse mesh plus r²SCAN's change to a fine one, and they aren't shifted to the measured gap. As a check of the size, r²SCAN's lowest structures were relaxed again in the large cell. There is no spin–orbit coupling, dispersion term or vibrational energy. Each run's spin is collinear and fixed. Open shells with no net spin were tried only on dangling bonds in a covalent crystal, or where some moments had turned over by themselves. Holes on separate anions were mostly tried only with parallel spins, so their net spin is undecided.", "known_error": "Against 60 measured levels of pairs, most of them in Si and none a deep one in an oxide, this method's HSE06 missed by 0.09 eV on average and by at most 0.42, so close levels or spins may be in the wrong order, and 14 of the 60 came out metastable or at or beyond a band's edge. Against 18 measured binding energies HSE06 missed by 0.21 eV on average and by at most 0.74, nearly always binding too strongly. Other functionals' values weren't checked against measurements. Levels in wide-gap oxides and nitrides are probably less sure, since they move with the share of exact exchange. The large cell moved about 95% of r²SCAN's levels and bindings by 0.09 eV or less, though it tends to move a layered host's further. Searching 61 defects again, with three times the random moves, found a lower state in HSE06 for 5 of them, by 0.2 to 0.5 eV, and at 7 of 183 stable charges.", "definitions": "The two parts are nearest neighbours of their kinds of site, and an interstitial lies beside its partner or on an atom beside it. A binding energy is the separate parts' energy less the pair's, so it's positive where they attract. At a fixed charge the parts share it in the cheapest way that their counted states allow, which may leave a hole (h⁺) or an electron (e⁻) to the crystal. At a given Fermi level each has its own stable charge, and electrons come and go at that level. A neutral defect is the lowest of its neutral state and its charged ones with their carriers given to the crystal, at the band's edge or self-trapped. Each charge has the lowest sites, shape and spin that were found for it, so a level may join states on unlike sites. Levels are thermodynamic. Stable charges, structures and unlabelled values are HSE06's. A level at or just beyond an edge is of a localised state, and may lie inside the real gap, above all where HSE06's is too narrow. Another functional's values are for the same charges, from its own valence band, and may lie outside its own gap. They're left out where no such state was obtained in it, or its lowest isn't counted. A state isn't counted if a carrier has over 30% of its weight spread on the far half of the atoms, so shallow, hydrogen-like levels are missing, and such a donor or acceptor shows as charged across the gap. Nor is one in which the host breaks down at an extreme charge, by joining its anions with more holes than the parts bring or by further atoms leaving their sites, though most that have a milder charge's shape do count, as do most pairs with v_O at +2. Such states weren't searched in full. A state's energy is its cell's less the perfect cell's, with its electrons exchanged at the valence band's top and no reservoir for its atoms. Its nearest atoms are in Å from its middle. An atom's moment is the spin in its share of the cell, which can be a neighbour's dangling bond's. A small v is a vacancy.", "notes_with_values_in_HSE06_unless_they_name_another_method": ["Some of these results are doubtful; see the notes after them."], "band_gap_eV": {"HSE06": 5.69, "PBE0": 6.45, "r2SCAN": 4.59}, "binding_energies": {"at_fixed_charge": [{"reaction": "Si_Hf(0) + Si_Hf(+1) → Si_Hf–Si_Hf(+1)", "binding_eV": {"HSE06": 0.91, "PBE0": 0.92, "r2SCAN": 0.87, "r2SCAN_in_the_large_cell": 0.81}}, {"reaction": "Si_Hf(0) + Si_Hf(0) → Si_Hf–Si_Hf(0)", "binding_eV": {"HSE06": 0.69, "PBE0": 0.69, "r2SCAN": 0.68, "r2SCAN_in_the_large_cell": 0.56}}, {"reaction": "Si_Hf(-1) + Si_Hf(-1) → Si_Hf–Si_Hf(-2)", "binding_eV": {"HSE06": 0.49, "PBE0": 0.49, "r2SCAN": 0.33, "r2SCAN_in_the_large_cell": 0.32}}, {"reaction": "Si_Hf(-2) + Si_Hf(-2) → Si_Hf–Si_Hf(-4)", "binding_eV": {"HSE06": -0.37, "PBE0": -0.36, "r2SCAN": -0.37, "r2SCAN_in_the_large_cell": -0.47}}], "by_fermi_level_in_HSE06": [{"fermi_level": "the host's own trapped hole's", "reaction": "Si_Hf(+1) + Si_Hf(+1) + e⁻ → Si_Hf–Si_Hf(+1)", "binding_eV": {"HSE06": 0.32}}, {"fermi_level": "mid-gap", "reaction": "Si_Hf(0) + Si_Hf(0) → Si_Hf–Si_Hf(0)", "binding_eV": {"HSE06": 0.69}}, {"fermi_level": "the conduction band's bottom", "reaction": "Si_Hf(-2) + Si_Hf(-2) → Si_Hf–Si_Hf(-4)", "binding_eV": {"HSE06": -0.37}}], "between_neutral_defects_in_HSE06": {"binding_eV": {"HSE06": 0.69}, "with_their_carriers_in_the_crystal": []}}, "stable_charges_in_HSE06": [1, 0, -2, -4], "charge_transition_levels": [{"transition": "(+1/0)", "above_valence_band_eV": {"HSE06": 0.93, "PBE0": 1.31, "r2SCAN": 0.3, "r2SCAN_in_the_large_cell": 0.33}, "below_conduction_band_in_HSE06_eV": 4.76}, {"transition": "(0/-2)", "above_valence_band_eV": {"HSE06": 4.8, "PBE0": 5.19, "r2SCAN": 4.06, "r2SCAN_in_the_large_cell": 4.05}, "below_conduction_band_in_HSE06_eV": 0.88}, {"transition": "(-2/-4)", "above_valence_band_eV": {"HSE06": 5.42, "PBE0": 5.82, "r2SCAN": 4.68, "r2SCAN_in_the_large_cell": 4.72}, "below_conduction_band_in_HSE06_eV": 0.27}], "levels_of_metastable_charges_between": [{"transition": "(0/-1)", "above_valence_band_eV": {"HSE06": 4.89, "r2SCAN": 4.08}, "below_conduction_band_in_HSE06_eV": 0.8}, {"transition": "(-1/-2)", "above_valence_band_eV": {"HSE06": 4.72, "r2SCAN": 4.05}, "below_conduction_band_in_HSE06_eV": 0.97}, {"transition": "(-2/-3)", "above_valence_band_eV": {"HSE06": 5.56, "r2SCAN": 4.76}, "below_conduction_band_in_HSE06_eV": 0.13}, {"transition": "(-3/-4)", "above_valence_band_eV": {"HSE06": 5.28, "r2SCAN": 4.61}, "below_conduction_band_in_HSE06_eV": 0.41}], "parts_alone": {"Si_Hf": {"stable_charges_in_HSE06": [1, 0, -1, -2], "charge_transition_levels": [{"transition": "(+1/0)", "above_valence_band_eV": {"HSE06": 0.7, "PBE0": 1.07, "r2SCAN": 0.11, "r2SCAN_in_the_large_cell": 0.09}, "below_conduction_band_in_HSE06_eV": 4.99}, {"transition": "(0/-1)", "above_valence_band_eV": {"HSE06": 4.7, "PBE0": 5.1, "r2SCAN": 3.89, "r2SCAN_in_the_large_cell": 3.93}, "below_conduction_band_in_HSE06_eV": 0.98}, {"transition": "(-1/-2)", "above_valence_band_eV": {"HSE06": 4.99, "PBE0": 5.39, "r2SCAN": 4.33, "r2SCAN_in_the_large_cell": 4.33}, "below_conduction_band_in_HSE06_eV": 0.69}]}}, "states": [{"method": "HSE06", "charge": 1, "stable_for_fermi_levels_eV": [0.0, 0.93], "net_spin_μB": 1, "structure": "One Si lies 0.53 Å from a 7-fold site of Hf, with 4 O at 1.64 to 1.71 Å. One Si lies 0.38 Å from a 7-fold site of Hf, with 5 O at 1.69 to 1.89 Å. Those two atoms are 4.28 Å apart. Of the host's other atoms, these have drawn apart: Hf–O from 2.24 to 2.94 Å. Its largest moments, in μB, are 0.51 on O and 0.44 on O.", "energy_eV": {"HSE06": 30178.472}, "of_which_Kumagai_Oba_correction_eV": -0.337, "nearest_atoms": ["Si 0.34 1.56 -1.42", "Si -0.34 -1.56 1.42", "O 1.63 0.58 -1.18", "O 0.91 2.93 -2.15", "O -0.74 0.61 -2.25", "O 0.43 -2.79 0.54", "O 0.39 2.07 0.21", "O 0.16 -2.03 3.01", "O -1.24 -0.71 0.18", "O 0.97 -0.39 1.48", "O -1.91 -2.43 2.03", "O -1.75 0.27 2.48", "O -1.93 -2.57 -0.62", "O -1.91 2.81 -0.32", "O -1.48 2.91 -3.24", "Hf 2.25 1.14 0.79"], "next_state_found": {"method": "HSE06", "higher_by_eV": {"HSE06": 0.05}, "net_spin_μB": 1, "structure": "One Si lies 0.55 Å from a 7-fold site of Hf, with 4 O at 1.65 to 1.68 Å. One Si lies 0.74 Å from a 7-fold site of Hf, with 4 O at 1.63 to 1.68 Å. Those two atoms are 4.12 Å apart. Its largest moments, in μB, are 0.58 on O and 0.37 on O."}}, {"method": "HSE06", "charge": 0, "stable_for_fermi_levels_eV": [0.93, 4.8], "net_spin_μB": 0, "structure": "One Si lies 0.52 Å from a 7-fold site of Hf, with 4 O at 1.64 to 1.71 Å. One Si lies on a 7-fold site of Hf, with 5 O at 1.72 to 1.91 Å. Those two atoms are 4.17 Å apart. Of the host's other atoms, these have drawn apart: Hf–O from 2.24 to 2.92 Å.", "energy_eV": {"HSE06": 30179.398}, "of_which_Kumagai_Oba_correction_eV": 0, "nearest_atoms": ["Si 0.38 1.51 -1.39", "Si -0.38 -1.51 1.39", "O 1.67 0.52 -1.15", "O 0.95 2.87 -2.13", "O -0.69 0.56 -2.26", "O 0.46 2.05 0.23", "O 0.43 -2.76 0.54", "O -1.27 -0.54 0.24", "O 1.01 -0.40 1.52", "O 0.16 -2.04 3.00", "O -1.91 -2.45 2.02", "O -1.70 0.18 2.57", "O -1.86 2.75 -0.30", "O -1.92 -2.80 -0.69", "O -1.45 2.86 -3.21", "Hf 2.29 1.09 0.83"], "next_state_found": {"method": "HSE06", "higher_by_eV": {"HSE06": 0.06}, "net_spin_μB": 0, "structure": "One Si lies 0.51 Å from a 7-fold site of Hf, with 4 O at 1.66 to 1.71 Å. One Si lies 0.74 Å from a 7-fold site of Hf, with 4 O at 1.63 to 1.69 Å. Those two atoms are 4.02 Å apart."}}, {"method": "HSE06", "charge": -1, "stable_for_fermi_levels_eV": null, "net_spin_μB": 1, "structure": "One Si lies 0.51 Å from a 7-fold site of Hf, with 4 O at 1.65 to 1.72 Å. One Si lies 0.62 Å from a 7-fold site of Hf, with 3 O at 1.66 to 1.69 Å. Those two atoms are 3.97 Å apart. Its largest moments, in μB, are 0.60 on Si.", "energy_eV": {"HSE06": 30184.287}, "of_which_Kumagai_Oba_correction_eV": 0.472}, {"method": "HSE06", "charge": -2, "stable_for_fermi_levels_eV": [4.8, 5.42], "net_spin_μB": 0, "structure": "One Si lies 0.50 Å from a 7-fold site of Hf, with 4 O at 1.65 to 1.72 Å. One Si lies 0.46 Å from a 7-fold site of Hf, with 3 O at 1.76 to 1.80 Å. Those two atoms are 3.92 Å apart.", "energy_eV": {"HSE06": 30189.002}, "of_which_Kumagai_Oba_correction_eV": 1.119, "nearest_atoms": ["Si -0.17 1.53 1.21", "Si 0.17 -1.53 -1.21", "O -1.28 0.73 0.29", "O 1.09 0.49 1.43", "O 0.43 2.89 0.46", "O -0.03 2.10 2.82", "O 1.61 -0.51 -1.13", "O 0.92 -2.90 -2.07", "O 0.58 -2.18 0.43", "O -2.00 -2.76 -0.19", "O -1.86 -0.11 2.57", "O -1.00 0.21 -2.99", "O -2.40 2.79 2.28", "O -1.52 -2.64 -3.17", "O -1.99 2.91 -0.67", "Hf 2.30 -1.08 0.79"], "next_state_found": {"method": "HSE06", "higher_by_eV": {"HSE06": 0.12}, "net_spin_μB": 0, "structure": "One Si lies on a 7-fold site of Hf, with 5 O at 1.72 to 1.92 Å. One Si lies 0.44 Å from a 7-fold site of Hf, with 3 O at 1.76 to 1.81 Å. Those two atoms are 4.14 Å apart."}}, {"method": "HSE06", "charge": -3, "stable_for_fermi_levels_eV": null, "net_spin_μB": 1, "structure": "One Si lies 0.58 Å from a 7-fold site of Hf, with 3 O at 1.67 to 1.69 Å. One Si lies 0.52 Å from a 7-fold site of Hf, with 3 O at 1.75 to 1.83 Å. Those two atoms are 3.36 Å apart. Its largest moments, in μB, are 0.59 on Si.", "energy_eV": {"HSE06": 30194.563}, "of_which_Kumagai_Oba_correction_eV": 1.903}, {"method": "HSE06", "charge": -4, "stable_for_fermi_levels_eV": [5.42, 5.69], "net_spin_μB": 0, "structure": "One Si lies 0.52 Å from a 7-fold site of Hf, with 3 O at 1.77 to 1.81 Å. One Si lies 0.47 Å from a 7-fold site of Hf, with 3 O at 1.76 to 1.81 Å. Those two atoms are 3.33 Å apart.", "energy_eV": {"HSE06": 30199.842}, "of_which_Kumagai_Oba_correction_eV": 2.891, "nearest_atoms": ["Si -0.99 -1.30 0.32", "Si 0.99 1.30 -0.32", "O 0.21 2.65 0.49", "O 0.45 -2.32 0.44", "O -0.40 0.20 -0.45", "O 0.61 1.87 -1.99", "O -0.66 -0.73 2.01", "O 3.23 2.43 -1.40", "O -3.25 -0.17 1.39", "O 2.24 -0.47 1.42", "O 2.68 -0.57 -1.51", "O 2.70 2.35 1.63", "O -2.26 -3.10 -1.41", "O -2.73 -3.17 1.49", "O -2.78 -0.24 -1.64", "Hf 1.07 -1.84 2.42"], "next_state_found": {"method": "HSE06", "higher_by_eV": {"HSE06": 0.24}, "net_spin_μB": 0, "structure": "One Si lies 0.44 Å from a 7-fold site of Hf, with 3 O at 1.75 to 1.82 Å. One Si lies 0.44 Å from a 7-fold site of Hf, with 3 O at 1.75 to 1.82 Å. Those two atoms are 2.70 Å apart."}}, {"method": "HSE06", "charge": -5, "stable_for_fermi_levels_eV": null, "net_spin_μB": 1, "structure": "One Si lies between the sites, with 3 O at 1.61 to 1.67 Å and 1 Si at 2.21 Å. One Si lies between the sites, with 2 O at 1.72 to 1.73 Å, 1 Si at 2.21 Å and 1 Hf at 2.79 Å. A 7-fold site of Hf is empty, 1.19 Å from the Si and 1.18 Å from the Si. A 7-fold site of Hf is empty, 2.27 Å from the Si and 4.47 Å from the Si. The two empty sites are 3.42 Å apart. Those two atoms are 2.21 Å apart. Its largest moments, in μB, are 0.28 on Hf.", "energy_eV": {"HSE06": 30206.081}, "of_which_Kumagai_Oba_correction_eV": 4.046}, {"method": "HSE06", "charge": -6, "stable_for_fermi_levels_eV": null, "net_spin_μB": 0, "structure": "One Si lies 0.49 Å from a 7-fold site of Hf, with 3 O at 1.76 to 1.78 Å. One Si lies 0.65 Å from a 7-fold site of Hf, with 2 O at 1.79 to 1.81 Å and 1 Hf at 2.85 Å. Those two atoms are 3.41 Å apart.", "energy_eV": {"HSE06": 30213.022}, "of_which_Kumagai_Oba_correction_eV": 5.311}], "search": {"charges_tried": [-6, -5, -4, -3, -2, -1, 0, 1], "r2SCAN_relaxations_in_the_small_cell": 467, "r2SCAN_relaxations_in_the_main_cell": 65, "HSE06_relaxations": 40}, "host_crystal": {"lattice": "relaxed in r²SCAN", "primitive_cell_Å": ["5.1140 0.0000 -0.0063", "0.0000 5.1815 0.0000", "-0.8642 0.0000 5.2243"], "atoms_Å": ["Hf 0.8923 0.2168 1.5230", "Hf 3.3574 4.9648 3.6950", "Hf 3.7896 2.8075 1.0828", "Hf 0.4602 2.3740 4.1351", "O -0.1845 3.8465 2.7241", "O 4.4343 1.3350 2.4938", "O 4.0022 1.2557 5.1060", "O 0.2476 3.9258 0.1120", "O 1.6318 0.8613 3.4243", "O 2.6180 4.3202 1.7937", "O 2.1859 3.4521 4.4058", "O 2.0639 1.7294 0.8121"], "static_permittivity_in_r2SCAN_xx_yy_zz": [19.8, 18.3, 15.0], "supercells": {"small": {"atoms": 96, "nearest_image_Å": 10.6}, "main": {"atoms": 144, "nearest_image_Å": 12.4, "matrix": [[-1, 2, -1], [1, 2, 1], [2, -1, -1]], "k_point": [0.23, -0.23, -0.208]}, "large": {"atoms": 288, "nearest_image_Å": 15.9}}}, "notes_on_the_results": {"notes_with_values_in_HSE06_unless_they_name_another_method": ["Si_Hf–Si_Hf(-4) has more electrons than such parts usually hold, near the conduction band, so some may be the host's own.", "Si_Hf–Si_Hf(-4) has a charge correction of 2.9 eV, so its energy is less sure.", "Si_Hf(-2) has more electrons than such parts usually hold, near the conduction band, so some may be the host's own.", "In HSE06 the host traps a hole by itself, 0.10 eV from the band's edge, so a further one that a defect holds no more than 0.05 eV deeper isn't counted."]}, "run_times": ["search of many r²SCAN relaxations, four at a time, in the small cell, 9 runs (96 atoms): 2,207 to 3,930 s each on 16 vCPUs (AMD EPYC).", "r²SCAN relaxation, in the main cell, 67 runs: 79 to 747 s each on 8 vCPUs (AMD EPYC).", "HSE06 band edges, in the primitive cell (12 atoms): 17 s on 32 vCPUs (AMD EPYC).", "r²SCAN band edges, in the primitive cell, 2 runs (12 atoms): 8 to 42 s each on 32 vCPUs (AMD EPYC).", "HSE06 relaxation, in the main cell, 41 runs: 7 to 27 s each on one H100.", "r²SCAN relaxation, in the large cell: 94 s on 32 vCPUs (AMD EPYC).", "r²SCAN relaxation, in the large cell, 4 runs: 7 to 14 s each on one H100.", "PBE0 relaxation, in the main cell, 5 runs: 6 to 13 s each on one H100.", "PBE0 band edges, in the primitive cell (12 atoms): 15 s on 32 vCPUs (AMD EPYC)."]}